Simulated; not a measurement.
{"formula": "Ca3MgCu2", "space_group": "C2/m", "property": "plasma frequency and Fermi velocity", "method": {"name": "r²SCAN", "program": "The DFT code and BoltzTraP2 26.3.1", "known_error": "In our tests on 28 metals, its plasma frequencies missed the measured ones by 13% in the median and were mostly too high, most of all in the magnets Fe and FeSn, at 1.7 and 2.6 times the measured."}, "notes": ["BoltzTraP2 interpolated the bands from 3737 irreducible k-points. The sums over the Fermi surface are at 300 K, without spin–orbit coupling. The plasma frequency is Drude's, unscreened. All electrons are taken to have one mean free path λ, which isn't calculated. Correlations that make electrons heavier are left out."], "values": {"plasma_frequency_eV": 3.54, "rms_fermi_velocity_1e5_m_per_s": 4.63, "resistivity_times_mean_free_path_1e-16_ohm_m2": 19.6, "lowest_plasma_frequency_eV": 3.22, "highest_plasma_frequency_eV": 3.81, "resistivity_times_mean_free_path_along_best_axis_1e-16_ohm_m2": 17.9, "resistivity_times_mean_free_path_along_worst_axis_1e-16_ohm_m2": 22.0}, "structure": {"cell": {"a": 17.287, "b": 4.062, "c": 11.114, "beta": 120}, "sites": [["Ca", "4i", 0.0841, 0, 0.4002], ["Ca", "4i", 0.1016, 0, 0.9871], ["Ca", "4i", 0.3495, 0, 0.2658], ["Mg", "4i", 0.3068, 0, 0.7275], ["Cu", "4i", 0.2607, 0, 0.947], ["Cu", "4i", 0.2691, 0, 0.4589]], "relaxed_in": "r²SCAN", "starting_structure": "a calculated one from the Alexandria database"}, "ground_state": {"method": "r²SCAN", "program": "dft", "energy_above_hull_meV_per_atom": 44, "magnetic_order": "none"}, "notes_on_the_results": {"notes": ["The plasma frequency is 3.81 eV at 17° from the normal to the bc plane, 3.57 along b and 3.22 at 17° from c, with a root mean square of 3.54. On their own k-mesh, these sums have 0.63 states per eV and atom at the Fermi level.", "The resistivity times λ is 17.9 × 10⁻¹⁶ Ω m² at 15° from the normal to the bc plane, 19.2 along b and 22.0 at 15° from c, with a harmonic mean of 19.6."]}, "run_times": {"this_property": ["r²SCAN single point with band energies, 13 runs (12 atoms, 144 k-points): from 12 s (bands at 69 k-points) to 51 s (bands at 934 k-points) on 16 vCPUs (AMD EPYC), summing to 8.2 min.", "BoltzTraP2, band interpolation and Boltzmann transport, 4 runs (12 atoms): from 3 s (7 bands, 69 irreducible k-points) to 9 s (9 bands, 1,326 irreducible k-points) on 4 vCPUs (AMD EPYC), summing to 19 s.", "BoltzTraP2, band interpolation and Boltzmann transport (12 atoms, 9 bands, 3,737 irreducible k-points): 31 s on 32 vCPUs (Intel Xeon).", "Together these used 2.5 vCPU-hours."]}}